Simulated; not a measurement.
{"formula": "La3CuGeSe7", "space_group": "P6_3", "property": "point defect", "of": {"defect": "La on Ge's site"}, "method": {"name": "HSE06 supercell at one k-point, with the atoms held where r²SCAN+rVV10 left them after a search in PBEsol, and corrected for its size", "program": "VASP 6.6.1, with our DFT code for the band gap and the permittivities, and pydefect 0.10.1 for the correction"}, "notes": ["Charges from +1 to −1 were calculated, in a supercell of 48 atoms whose images lie 10.7 Å apart. There, at one mean-value k-point, away from Γ, VASP relaxed ten defect structures with PBEsol, and then, with r²SCAN+rVV10, the best at each charge that the defect held. A relaxation stops, often at its first step in the second functional, once it is predicted to gain under 4 meV more in the first or 8 meV in the second, and that gain is counted. One that runs out of steps may have up to 50 meV left. The size correction (after Kumagai and Oba) uses a static permittivity of 15.0 to 16.9 by axis.", "VASP then ran HSE06 on four of the defect's structures and on the perfect cell, with the atoms held. Those are the states that were stable in r²SCAN or might become so, with any other spin that lay lowest in PBEsol but that neither of the two could hold, and the hybrid hasn't tested any other charge. The valence-band top is the perfect cell's highest level, moved by r²SCAN's step from its k-point to the true top, and the gap of 2.1 eV is HSE06's by our DFT code.", "This La has no valence electron left to give once the defect's charge is −1, so at +1 the further holes are on the host's atoms. Only the nearest neighbours are listed, so longer bonds may be left out.", "The remaining notes are on the crystal's structure and ground state.", "r²SCAN+rVV10 puts Cu's and Ag's filled d levels too high, so such a compound's gap is typically 0.6 to 1.1 eV too narrow, and can close."], "caution": "Some of these results are doubtful; see the notes after them.", "structure": {"cell": {"a": 10.718, "c": 6.154}, "sites": [["La", "6c", 0.1306, 0.3562, 0], ["Cu", "2a", 0, 0, 0.0274], ["Ge", "2b", "1/3", "2/3", 0.4147], ["Se", "2b", "1/3", "2/3", 0.7924], ["Se", "6c", 0.0926, 0.2524, 0.5165], ["Se", "6c", 0.1006, 0.5797, 0.2644]], "relaxed_in": "r²SCAN+rVV10", "starting_structure": "a measured one from the Crystallography Open Database"}, "values": {"host_band_gap_eV": 2.15, "stable_charges": [1, -1], "transition_levels": [{"charges": "+1/-1", "above_valence_band_eV": 0.45, "below_conduction_band_eV": 1.69}]}, "ground_state": {"method": "r²SCAN+rVV10", "program": "our DFT code", "energy_above_hull_meV_per_atom": 0, "magnetic_order": "none"}, "notes_on_the_results": {"notes": ["As the Fermi level rises through the gap, the defect's charge goes from +1 to −1. (+1/−1) lies 0.45 eV above the valence-band top and 1.69 eV below the conduction-band bottom. It takes more than one electron at once (negative U), and there the charge 0 lies 0.14 eV higher.", "Counting from the valence-band top, the study from r²SCAN+rVV10's energies, in the same gap, has (+1/−1) at 0.42 eV.", "At a charge of −1, it has 4 Se at 2.70 to 2.81 Å, where Ge had 4 Se at 2.32 to 2.37 Å. At a charge of +1, it has 4 Se at 2.68 to 2.95 Å, where Ge had 4 Se at 2.32 to 2.37 Å, and lies 0.7 Å off the site, and one Se atom has moved 1.1 Å away from the defect's site, and two Se have formed a bond of 2.39 Å.", "Where La has a partly filled d or f shell, its levels are less sure, since its structures and spins come from semilocal functionals, and a hybrid too can misplace such a shell. Much of the conduction-band bottom lies on La, whose 4f levels r²SCAN+rVV10 misplaces, so the defect's levels are less sure than usual."], "on_the_method": {"known_error": "This sort of defect wasn't checked systematically, but donors' levels deeper than 0.1 eV were 0.3 eV from measured ones on average, and anion vacancies' 0.5 eV."}}, "run_times": {"this_property": ["Our DFT code, r²SCAN single point (24 atoms, 36 k-points): 44 s on 4 vCPUs (AMD EPYC).", "Our DFT code, r²SCAN single point (24 atoms, 96 k-points): 24 s on 16 vCPUs (AMD EPYC).", "Our DFT code, r²SCAN single point with band energies, 2 runs (24 atoms, 36 k-points): 26 s (bands at 18 k-points) and 40 s (bands at 38 k-points) on 16 vCPUs (AMD EPYC).", "Our DFT code, HSE06 single point with band energies (24 atoms, 36 k-points, bands at 4 k-points): 9.7 min on 32 vCPUs (AMD EPYC).", "Our DFT code, r²SCAN single point with band energies (24 atoms, 45 k-points, bands at 4 k-points): 46 s on 4 vCPUs (AMD EPYC).", "Our DFT code, r²SCAN DFPT Γ-point phonons, permittivity and Born charges with their ground state (24 atoms, 45 k-points, further k-points of its own for the field's response): 3.2 min on 16 vCPUs (AMD EPYC).", "pydefect, finite-size charge corrections, 16 runs: 2 to 3 s each on 4 vCPUs, summing to 35 s.", "Its runs, timed or not, include those on the perfect crystal, and the semilocal search for the defect's structures."]}}